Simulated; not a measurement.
{"formula": "Y6SnSe5", "space_group": "C2/m", "property": "band gap", "method": {"name": "HSE06, without phonons or spin–orbit coupling, but for the values that name the coupling", "program": "dft", "known_error": "In our tests HSE06 closed several narrow gaps, of up to 0.3 eV, and an optical one of 0.75 eV. A zero can also be false where the real crystal has a lower symmetry."}, "notes": ["The calculation keeps the crystal's symmetry, so it could miss a gap that needs orbitals or charges to order, or atoms to pair."], "structure": {"cell": {"a": 7.144, "b": 12.357, "c": 7.131, "beta": 109.47}, "sites": [["Y", "4i", 0.2533, 0, 0.747], ["Y", "8j", 0.2465, 0.3314, 0.7452], ["Sn", "2a", 0, 0, 0], ["Se", "2d", 0, 0.5, 0.5], ["Se", "4g", 0, 0.3328, 0], ["Se", "4h", 0, 0.1653, 0.5]], "relaxed_in": "r²SCAN+rVV10", "starting_structure": "a calculated one from the Alexandria database"}, "values": {"band_gap_eV": 0.0, "band_gap_with_spin_orbit_eV": 0.0}, "ground_state": {"method": "r²SCAN+rVV10", "program": "dft", "energy_above_hull_meV_per_atom": 4, "band_gap_eV": 0.0, "band_gap_with_spin_orbit_eV": 0.0, "magnetic_order": "none"}, "notes_on_the_results": {"notes": ["When HSE06 is made self-consistent with spin–orbit coupling, there is still no gap."]}, "run_times": {"this_property": ["HSE06 single point with band energies (12 atoms, 4×4×4 k-mesh, bands at 7 k-points): 47 s on 16 vCPUs (AMD EPYC).", "r²SCAN+SOC single point with band energies (12 atoms, 96 k-points, with a search for the band edges over many further k-points): 44 s on 16 vCPUs (AMD EPYC).", "HSE06+SOC single point with band energies (12 atoms, 4×4×4 k-mesh, bands at 3 k-points): 3.6 min on 32 vCPUs (AMD EPYC).", "r²SCAN single point (12 atoms, 36 k-points): 5 s on 4 vCPUs (AMD EPYC).", "r²SCAN single point (12 atoms, 288 k-points): 15 s on 16 vCPUs (AMD EPYC).", "r²SCAN single point with band energies (12 atoms, 180 k-points, bands at 241 k-points): 29 s on 16 vCPUs (AMD EPYC).", "Together these used 2.5 vCPU-hours."]}}